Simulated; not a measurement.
{"material": "RhO₂ on β-Ga₂O₃(010)", "family": "contacts to zinc oxide and gallium oxide", "design": {"semiconductor": "beta-Ga2O3", "face": "(010)", "contact": "RhO2"}, "name": "RhO₂ on β-Ga₂O₃(010)", "semiconductor": "beta-Ga2O3", "semiconductor_face": "(010)", "contact": "RhO2", "contact_structure": "relaxed from COD 1538934", "contact_space_group": "P4_2/mnm", "spin": "none, so any magnetic order is left out", "terminating_element": null, "segregated_element": null, "method": "Periodic cells of alternating semiconductor and contact, each with two interfaces and its own orientation of the contact, which takes the strain. The learned potential PET-MAD chose each cell's endings and arrangement. The DFT code then relaxed all but the semiconductor's middle in r²SCAN (PAW, 480 eV). A barrier joins r²SCAN's Fermi level to the bulk's HSE06 band edges through the electrostatic potential in that middle. It and the interface energy are means of the cell's two interfaces. The interface energy is against the bulk semiconductor and the strained contact, whose strain energy is the learned potential's, at the chemical potentials given, which are in the middle of any range that is left free, and against the pure element for any added atoms. That with no reservoir has each cell at the potentials that favour it least, of those that the two crystals allow. A relaxation has settled once its forces are under 0.12 eV/Å and the next step promises under 0.03 eV, or once they are under 0.35 eV/Å and two steps have gained under 0.03 eV.", "check_against_measurements": {"summary": "This method failed its comparison with measurements on such contacts. Against published electron barriers of 28 contacts on ZnO and β-Ga₂O₃, it was 0.57 eV off (root mean square), and 0.28 eV too low on average. The difference between two contacts was 0.75 eV off, which is worse than the 0.25 eV of predicting none, as it makes barriers vary with the metal far more than measured ones do. Compounds and interface energies are unchecked. That comparison came before the search was made to favour stoichiometric faces, and a rerun of most of its cases was still worse than predicting none. The calculated gaps of ZnO and β-Ga₂O₃ are only 2.50 and 4.19 eV, against a measured 3.35 (as quoted in Allen's thesis, University of Canterbury, 2008) and 4.88 (as quoted by Mock et al., Physical Review B 96, 245205, 2017), so hole barriers are probably too low. So these values are this method's, and aren't known to be a real contact's.", "properties": {}}, "notes": ["with one cell, the barrier is that of the arrangement found, and another search could give a different one", "every interface is clean and at 0 K; the search lets the outer 3 to 4 Å of each crystal mix, which for a reactive metal can take up most or all of the contact, as that may be only 11 Å thick", "the search is short and can miss the lowest arrangement, and the barriers have no image lowering or band bending", "the k-mesh is shifted to leave out the zone's centre, so states at a band's very edge aren't sampled; a negative barrier means that the Fermi level lies in the band, and its size is rough"], "caution": "Some of these results are doubtful; see the notes after them.", "electron_barrier_eV": 1.83, "hole_barrier_eV": 2.36, "hse06_band_gap_eV": 4.19, "interface_energy_J_per_m2": 1.3, "interface_energy_with_no_reservoir_J_per_m2": 1.71, "values_are": "means over the cells", "cells_without_a_result": 0, "barrier_standard_error_eV": 0.27, "barrier_standard_error_is": "from the 0.27 eV by which such a contact's cells usually scatter", "chemical_potentials_against_the_elements_eV": {"Ga": -4.15, "O": -0.71, "Rh": -1.43}, "cells": [{"contact_face": "(110)", "contact_strains_percent": [-5.9, -6.2], "area_angstrom2": 69.1, "formula": "Ga60O149Rh32", "electron_barrier_eV": 1.83, "hole_barrier_eV": 2.36, "interface_energy_J_per_m2": 1.3, "rough_electron_barriers_at_the_semiconductors_upper_and_lower_faces_from_the_field_in_its_middle_eV": [1.9, 1.76], "k_mesh": [6, 2, 1], "largest_force_eV_per_angstrom": 0.084, "relaxation_settled": true, "thickest_mixed_layer_angstrom": 0.0, "contact_atoms": 93, "contact_atoms_over_3.6_angstrom_from_the_semiconductors": 54, "structure_from_the_learned_potential": {"lattice_angstrom": [[5.808, 0.0, 0.0], [2.884, 11.902, 0.0], [2.888, 2.426, 35.153]], "species": ["O", "O", "O", "O", "O", "O", "O", "O", "O", "O", "O", "Rh", "Rh", "Rh", "Rh", "O", "Rh", "Rh", "Rh", "Rh", "O", "O", "O", "O", "O", "O", "O", "O", "O", "O", "Ga", "Ga", "O", "O", "Ga", "Ga", "Ga", "Ga", "Ga", "Ga", "O", "O", "O", "O", "O", "O", "O", "O", "O", "O", "O", "O", "Ga", "Ga", "Ga", "Ga", "Ga", "Ga", "Ga", "Ga", "O", "O", "O", "O", "O", "O", "Ga", "Ga", "Ga", "Ga", "O", "O", "O", "O", "O", "O", "Ga", "Ga", "Ga", "Ga", "O", "O", "O", "O", "O", "O", "Ga", "Ga", "Ga", "Ga", "O", "O", "O", "O", "O", "O", "Ga", "Ga", "Ga", "Ga", "O", "O", "O", "O", "O", "O", "Ga", "Ga", "Ga", "Ga", "O", "O", "O", "O", "O", "O", "Ga", "Ga", "Ga", "Ga", "O", "O", "O", "O", "O", "O", "Ga", "Ga", "Ga", "Ga", "O", "O", "O", "O", "O", "O", "Ga", "Ga", "Ga", "Ga", "O", "O", "O", "O", "O", "O", "Ga", "Ga", "Ga", "O", "Ga", "O", "O", "O", "O", "O", "O", "O", "O", "O", "O", "O", "Ga", "Ga", "Ga", "Ga", "Ga", "Ga", "O", "O", "Ga", "O", "Ga", "O", "O", "O", "O", "O", "O", "O", "O", "O", "Rh", "Rh", "Rh", "Rh", "O", "Rh", "O", "Rh", "Rh", "Rh", "O", "O", "O", "O", "O", "O", "O", "O", "O", "Rh", "Rh", "Rh", "Rh", "Rh", "Rh", "Rh", "Rh", "O", "O", "O", "O", "O", "O", "O", "O", "O", "O", "O", "O", "O", "O", "O", "O", "Rh", "Rh", "Rh", "Rh", "Rh", "Rh", "Rh", "Rh", "O", "O", "O", "O", "O", "O", "O", "O"], "cartesian_positions_angstrom": [[1.417, 3.273, -14.578], [7.246, 9.408, -14.796], [4.368, 3.23, -14.519], [4.318, 9.372, -14.769], [4.368, 5.777, -14.36], [7.241, 5.79, -14.351], [7.231, 11.907, -13.674], [4.323, 11.792, -13.685], [2.947, 4.159, -12.84], [5.79, 4.287, -12.56], [5.723, 7.878, -13.409], [5.794, 6.076, -13.138], [2.918, 5.928, -13.135], [1.464, 3.107, -12.656], [7.216, 8.877, -12.911], [2.909, 7.782, -13.294], [4.354, 3.048, -12.417], [4.321, 8.911, -12.687], [5.776, 11.89, -12.394], [2.876, 11.901, -12.381], [5.845, 10.015, -12.124], [2.835, 1.85, -12.07], [5.882, 1.874, -12.014], [2.787, 10.015, -12.083], [7.296, 6.055, -11.726], [4.332, 6.075, -11.695], [4.331, 0.0, -10.791], [4.345, 11.877, -10.785], [1.521, 3.666, -10.576], [7.161, 8.241, -10.719], [2.877, 7.058, -10.671], [5.813, 4.896, -10.67], [4.417, 3.6, -10.466], [4.255, 8.359, -10.623], [1.343, 1.817, -10.335], [7.358, 10.044, -10.405], [3.019, 4.022, -9.186], [4.324, 1.012, -9.159], [4.354, 10.84, -9.172], [5.625, 7.91, -9.274], [2.87, 5.972, -9.182], [5.83, 5.978, -9.191], [2.762, 1.968, -9.028], [5.927, 9.898, -9.075], [5.933, 1.798, -8.959], [2.736, 10.074, -8.99], [1.567, 3.881, -7.652], [7.115, 8.029, -7.658], [4.19, 4.018, -7.628], [4.272, 0.034, -7.584], [4.499, 7.91, -7.665], [4.412, 11.834, -7.599], [2.881, 7.025, -7.644], [5.805, 4.904, -7.652], [1.373, 1.863, -7.487], [7.318, 10.012, -7.501], [4.344, 10.812, -6.074], [4.343, 1.079, -6.076], [2.993, 4.092, -6.088], [5.695, 7.819, -6.107], [2.745, 9.922, -6.044], [5.944, 1.971, -6.043], [5.92, 9.814, -6.068], [2.768, 2.084, -6.067], [2.847, 6.014, -6.102], [5.847, 5.898, -6.102], [5.802, 4.873, -4.557], [2.89, 7.029, -4.557], [7.328, 10.013, -4.557], [1.364, 1.888, -4.557], [4.192, 3.996, -4.557], [4.5, 7.906, -4.557], [1.58, 3.888, -4.557], [7.111, 8.013, -4.557], [4.309, 0.045, -4.557], [4.382, 11.857, -4.557], [4.339, 10.824, -3.038], [4.352, 1.078, -3.038], [2.982, 4.062, -3.038], [5.709, 7.839, -3.038], [2.729, 9.947, -3.038], [5.962, 1.955, -3.038], [5.926, 9.839, -3.038], [2.766, 2.062, -3.038], [2.847, 5.996, -3.038], [5.844, 5.906, -3.038], [5.802, 4.873, -1.519], [2.89, 7.029, -1.519], [7.328, 10.013, -1.519], [1.364, 1.888, -1.519], [4.192, 3.996, -1.519], [4.5, 7.906, -1.519], [1.58, 3.888, -1.519], [7.111, 8.013, -1.519], [4.309, 0.045, -1.519], [4.382, 11.857, -1.519], [4.339, 10.824, 0.0], [4.352, 1.078, 0.0], [2.982, 4.062, 0.0], [5.709, 7.839, 0.0], [2.729, 9.947, 0.0], [5.962, 1.955, 0.0], [5.926, 9.839, 0.0], [2.766, 2.062, 0.0], [2.847, 5.996, 0.0], [5.844, 5.906, 0.0], [5.802, 4.873, 1.519], [2.89, 7.029, 1.519], [7.328, 10.013, 1.519], [1.364, 1.888, 1.519], [4.192, 3.996, 1.519], [4.5, 7.906, 1.519], [1.58, 3.888, 1.519], [7.111, 8.013, 1.519], [4.309, 0.045, 1.519], [4.382, 11.857, 1.519], [4.339, 10.824, 3.038], [4.352, 1.078, 3.038], [2.982, 4.062, 3.038], [5.709, 7.839, 3.038], [2.729, 9.947, 3.038], [5.962, 1.955, 3.038], [5.926, 9.839, 3.038], [2.766, 2.062, 3.038], [2.847, 5.996, 3.038], [5.844, 5.906, 3.038], [5.802, 4.873, 4.557], [2.89, 7.029, 4.557], [7.328, 10.013, 4.557], [1.364, 1.888, 4.557], [4.192, 3.996, 4.557], [4.5, 7.906, 4.557], [1.58, 3.888, 4.557], [7.111, 8.013, 4.557], [4.309, 0.045, 4.557], [4.382, 11.857, 4.557], [4.347, 10.826, 6.08], [4.346, 1.092, 6.072], [2.997, 4.078, 6.106], [5.701, 7.808, 6.086], [2.745, 9.936, 6.045], [5.946, 1.98, 6.045], [5.921, 9.822, 6.062], [2.767, 2.085, 6.072], [2.845, 5.998, 6.092], [5.846, 5.882, 6.11], [7.311, 10.042, 7.49], [1.364, 1.887, 7.51], [2.883, 7.004, 7.627], [4.496, 7.895, 7.614], [5.806, 4.876, 7.663], [4.281, 0.071, 7.596], [4.415, 11.867, 7.595], [4.19, 3.985, 7.66], [7.122, 8.024, 7.638], [1.574, 3.866, 7.669], [5.935, 1.838, 9.0], [2.757, 10.098, 8.965], [5.945, 9.94, 9.02], [2.755, 2.001, 9.096], [2.857, 5.941, 9.158], [5.811, 5.922, 9.196], [5.664, 7.867, 9.173], [4.374, 10.869, 9.166], [4.324, 1.048, 9.174], [3.053, 4.009, 9.258], [7.365, 10.059, 10.354], [1.315, 1.862, 10.412], [4.296, 8.337, 10.46], [4.399, 3.607, 10.627], [2.894, 7.053, 10.626], [7.122, 8.222, 10.559], [5.806, 4.879, 10.749], [1.52, 3.676, 10.736], [4.337, 11.892, 10.796], [4.328, 0.002, 10.794], [4.354, 5.992, 11.633], [7.234, 5.965, 11.654], [5.878, 1.888, 12.051], [5.824, 10.019, 12.029], [2.759, 9.975, 12.08], [2.822, 1.886, 12.154], [2.862, 11.881, 12.374], [5.774, 11.906, 12.389], [4.429, 8.767, 12.46], [4.356, 3.05, 12.634], [2.873, 7.672, 12.562], [7.037, 8.643, 12.623], [5.766, 4.339, 12.994], [1.437, 3.099, 12.849], [5.796, 6.392, 13.007], [2.905, 5.891, 13.082], [2.95, 4.083, 13.295], [4.313, 11.952, 13.663], [4.344, 0.154, 13.669], [7.252, 6.218, 14.276], [4.334, 6.269, 14.279], [4.347, 8.704, 14.443], [4.362, 2.632, 14.701], [7.188, 8.653, 14.512], [1.409, 2.606, 14.741], [1.424, 5.819, 16.149], [4.336, 5.824, 16.147], [4.316, 11.751, 15.72], [7.224, 11.754, 15.715], [5.778, 2.817, 16.051], [2.89, 2.812, 16.051], [2.876, 8.809, 15.753], [5.764, 8.814, 15.778], [5.782, 4.646, 15.803], [2.881, 4.645, 15.822], [2.862, 10.606, 15.294], [5.772, 10.609, 15.298], [5.788, 0.982, 16.142], [2.888, 0.98, 16.116], [2.879, 7.022, 16.363], [5.781, 7.029, 16.366], [1.431, 2.938, 17.381], [4.332, 2.946, 17.385], [4.31, 9.046, 17.042], [7.234, 9.04, 17.039], [1.42, 5.346, 18.032], [4.333, 5.353, 18.03], [4.317, 11.472, 17.719], [7.22, 11.462, 17.715], [7.234, 8.574, 18.92], [4.325, 8.574, 18.926], [1.428, 2.638, 19.39], [4.33, 2.634, 19.394], [5.787, 5.564, 19.322], [2.866, 5.564, 19.313], [2.858, 11.593, 19.038], [5.776, 11.588, 19.04], [5.781, 7.364, 18.756], [2.874, 7.36, 18.74], [5.781, 1.518, 18.965], [2.882, 1.515, 18.946], [5.78, 3.776, 19.827], [2.881, 3.775, 19.814], [2.874, 9.755, 19.228], [5.779, 9.751, 19.24]]}, "structure_relaxed_in_r2scan": {"lattice_angstrom": [[5.808, 0.0, 0.0], [2.884, 11.902, 0.0], [2.87, 2.52, 35.238]], "species": ["O", "O", "O", "O", "O", "O", "O", "O", "O", "O", "O", "Rh", "Rh", "Rh", "Rh", "O", "Rh", "Rh", "Rh", "Rh", "O", "O", "O", "O", "O", "O", "O", "O", "O", "O", "Ga", "Ga", "O", "O", "Ga", "Ga", "Ga", "Ga", "Ga", "Ga", "O", "O", "O", "O", "O", "O", "O", "O", "O", "O", "O", "O", "Ga", "Ga", "Ga", "Ga", "Ga", "Ga", "Ga", "Ga", "O", "O", "O", "O", "O", "O", "Ga", "Ga", "Ga", "Ga", "O", "O", "O", "O", "O", "O", "Ga", "Ga", "Ga", "Ga", "O", "O", "O", "O", "O", "O", "Ga", "Ga", "Ga", "Ga", "O", "O", "O", "O", "O", "O", "Ga", "Ga", "Ga", "Ga", "O", "O", "O", "O", "O", "O", "Ga", "Ga", "Ga", "Ga", "O", "O", "O", "O", "O", "O", "Ga", "Ga", "Ga", "Ga", "O", "O", "O", "O", "O", "O", "Ga", "Ga", "Ga", "Ga", "O", "O", "O", "O", "O", "O", "Ga", "Ga", "Ga", "Ga", "O", "O", "O", "O", "O", "O", "Ga", "Ga", "Ga", "O", "Ga", "O", "O", "O", "O", "O", "O", "O", "O", "O", "O", "O", "Ga", "Ga", "Ga", "Ga", "Ga", "Ga", "O", "O", "Ga", "O", "Ga", "O", "O", "O", "O", "O", "O", "O", "O", "O", "Rh", "Rh", "Rh", "Rh", "O", "Rh", "O", "Rh", "Rh", "Rh", "O", "O", "O", "O", "O", "O", "O", "O", "O", "Rh", "Rh", "Rh", "Rh", "Rh", "Rh", "Rh", "Rh", "O", "O", "O", "O", "O", "O", "O", "O", "O", "O", "O", "O", "O", "O", "O", "O", "Rh", "Rh", "Rh", "Rh", "Rh", "Rh", "Rh", "Rh", "O", "O", "O", "O", "O", "O", "O", "O"], "cartesian_positions_angstrom": [[1.428, 3.22, -14.57], [7.248, 9.325, -14.872], [4.375, 3.169, -14.509], [4.319, 9.28, -14.853], [4.376, 5.78, -14.412], [7.242, 5.788, -14.408], [7.236, 11.882, -13.697], [4.327, 11.781, -13.705], [2.956, 4.175, -12.863], [5.797, 4.298, -12.556], [5.711, 7.885, -13.505], [5.804, 6.083, -13.186], [2.927, 5.935, -13.19], [1.473, 3.114, -12.653], [7.212, 8.89, -12.981], [2.91, 7.785, -13.31], [4.355, 3.054, -12.416], [4.326, 8.908, -12.675], [5.78, 11.882, -12.405], [2.877, 11.892, -12.388], [5.858, 9.997, -12.099], [2.833, 1.85, -12.075], [5.895, 1.882, -12.007], [2.769, 10.001, -12.056], [7.324, 6.074, -11.756], [4.329, 6.095, -11.725], [4.33, -0.008, -10.784], [4.345, 11.887, -10.78], [1.516, 3.687, -10.541], [7.15, 8.216, -10.636], [2.87, 7.05, -10.67], [5.802, 4.917, -10.684], [4.411, 3.624, -10.447], [4.248, 8.352, -10.602], [1.332, 1.83, -10.33], [7.355, 10.029, -10.406], [3.015, 4.024, -9.186], [4.318, 1.008, -9.164], [4.35, 10.847, -9.174], [5.633, 7.914, -9.28], [2.871, 5.968, -9.168], [5.827, 5.978, -9.187], [2.754, 1.967, -9.024], [5.926, 9.909, -9.06], [5.926, 1.797, -8.952], [2.733, 10.08, -8.984], [1.566, 3.883, -7.631], [7.12, 8.028, -7.622], [4.187, 4.021, -7.621], [4.269, 0.034, -7.582], [4.504, 7.903, -7.66], [4.404, 11.839, -7.594], [2.885, 7.023, -7.639], [5.801, 4.907, -7.654], [1.369, 1.866, -7.488], [7.315, 10.012, -7.504], [4.344, 10.816, -6.078], [4.342, 1.076, -6.08], [2.989, 4.089, -6.094], [5.703, 7.822, -6.113], [2.741, 9.936, -6.039], [5.944, 1.96, -6.035], [5.922, 9.822, -6.058], [2.764, 2.078, -6.059], [2.848, 6.011, -6.096], [5.842, 5.898, -6.098], [5.802, 4.873, -4.557], [2.89, 7.029, -4.557], [7.328, 10.013, -4.557], [1.364, 1.888, -4.557], [4.192, 3.996, -4.557], [4.5, 7.906, -4.557], [1.58, 3.888, -4.557], [7.111, 8.013, -4.557], [4.309, 0.045, -4.557], [4.382, 11.857, -4.557], [4.339, 10.824, -3.038], [4.352, 1.078, -3.038], [2.982, 4.062, -3.038], [5.709, 7.839, -3.038], [2.729, 9.947, -3.038], [5.962, 1.955, -3.038], [5.926, 9.839, -3.038], [2.766, 2.062, -3.038], [2.847, 5.996, -3.038], [5.844, 5.906, -3.038], [5.802, 4.873, -1.519], [2.89, 7.029, -1.519], [7.328, 10.013, -1.519], [1.364, 1.888, -1.519], [4.192, 3.996, -1.519], [4.5, 7.906, -1.519], [1.58, 3.888, -1.519], [7.111, 8.013, -1.519], [4.309, 0.045, -1.519], [4.382, 11.857, -1.519], [4.339, 10.824, 0.0], [4.352, 1.078, 0.0], [2.982, 4.062, 0.0], [5.709, 7.839, 0.0], [2.729, 9.947, 0.0], [5.962, 1.955, 0.0], [5.926, 9.839, 0.0], [2.766, 2.062, 0.0], [2.847, 5.996, 0.0], [5.844, 5.906, 0.0], [5.802, 4.873, 1.519], [2.89, 7.029, 1.519], [7.328, 10.013, 1.519], [1.364, 1.888, 1.519], [4.192, 3.996, 1.519], [4.5, 7.906, 1.519], [1.58, 3.888, 1.519], [7.111, 8.013, 1.519], [4.309, 0.045, 1.519], [4.382, 11.857, 1.519], [4.339, 10.824, 3.038], [4.352, 1.078, 3.038], [2.982, 4.062, 3.038], [5.709, 7.839, 3.038], [2.729, 9.947, 3.038], [5.962, 1.955, 3.038], [5.926, 9.839, 3.038], [2.766, 2.062, 3.038], [2.847, 5.996, 3.038], [5.844, 5.906, 3.038], [5.802, 4.873, 4.557], [2.89, 7.029, 4.557], [7.328, 10.013, 4.557], [1.364, 1.888, 4.557], [4.192, 3.996, 4.557], [4.5, 7.906, 4.557], [1.58, 3.888, 4.557], [7.111, 8.013, 4.557], [4.309, 0.045, 4.557], [4.382, 11.857, 4.557], [4.348, 10.824, 6.079], [4.347, 1.086, 6.078], [2.994, 4.074, 6.112], [5.709, 7.804, 6.093], [2.746, 9.94, 6.033], [5.951, 1.965, 6.039], [5.925, 9.823, 6.053], [2.767, 2.078, 6.06], [2.849, 5.994, 6.085], [5.844, 5.878, 6.108], [7.316, 10.03, 7.486], [1.37, 1.885, 7.508], [2.889, 6.993, 7.63], [4.507, 7.875, 7.614], [5.806, 4.879, 7.671], [4.294, 0.06, 7.59], [4.424, 11.864, 7.584], [4.189, 3.989, 7.653], [7.124, 8.009, 7.614], [1.575, 3.868, 7.642], [5.948, 1.827, 8.99], [2.787, 10.074, 8.93], [5.969, 9.932, 9.013], [2.76, 1.986, 9.068], [2.86, 5.931, 9.153], [5.813, 5.909, 9.209], [5.669, 7.854, 9.182], [4.396, 10.861, 9.152], [4.335, 1.042, 9.171], [3.05, 4.0, 9.259], [7.421, 10.028, 10.333], [1.336, 1.857, 10.402], [4.296, 8.309, 10.45], [4.397, 3.595, 10.598], [2.894, 7.019, 10.638], [7.132, 8.195, 10.522], [5.808, 4.86, 10.775], [1.533, 3.677, 10.687], [4.343, 11.88, 10.77], [4.335, -0.024, 10.764], [4.344, 5.972, 11.667], [7.241, 5.952, 11.688], [5.885, 1.889, 12.026], [5.826, 9.995, 12.029], [2.734, 9.962, 12.054], [2.806, 1.859, 12.115], [2.867, 11.877, 12.355], [5.78, 11.883, 12.367], [4.431, 8.76, 12.476], [4.343, 3.032, 12.615], [2.86, 7.675, 12.557], [7.003, 8.618, 12.633], [5.769, 4.33, 12.897], [1.441, 3.086, 12.857], [5.785, 6.377, 13.051], [2.901, 5.898, 13.138], [2.951, 4.086, 13.31], [4.314, 11.926, 13.652], [4.343, 0.134, 13.657], [7.229, 6.171, 14.326], [4.339, 6.249, 14.33], [4.33, 8.71, 14.454], [4.356, 2.714, 14.73], [7.179, 8.628, 14.52], [1.4, 2.702, 14.763], [1.413, 5.835, 16.225], [4.324, 5.841, 16.227], [4.308, 11.757, 15.689], [7.214, 11.766, 15.689], [5.77, 2.822, 16.089], [2.88, 2.827, 16.078], [2.863, 8.803, 15.762], [5.753, 8.806, 15.786], [5.769, 4.653, 15.985], [2.87, 4.657, 15.973], [2.85, 10.607, 15.334], [5.766, 10.609, 15.346], [5.783, 1.001, 15.995], [2.878, 1.005, 15.986], [2.868, 7.04, 16.405], [5.771, 7.042, 16.416], [1.422, 2.891, 17.428], [4.32, 2.897, 17.425], [4.301, 9.083, 17.043], [7.219, 9.066, 17.04], [1.41, 5.382, 18.129], [4.322, 5.385, 18.123], [4.306, 11.578, 17.706], [7.208, 11.564, 17.702], [7.223, 8.619, 18.925], [4.312, 8.62, 18.939], [1.416, 2.69, 19.455], [4.319, 2.683, 19.454], [5.778, 5.635, 19.415], [2.857, 5.625, 19.402], [2.843, 11.641, 19.042], [5.763, 11.642, 19.04], [5.768, 7.412, 18.809], [2.861, 7.406, 18.789], [5.769, 1.558, 19.114], [2.868, 1.56, 19.112], [5.769, 3.828, 19.829], [2.872, 3.825, 19.833], [2.862, 9.812, 19.136], [5.768, 9.81, 19.161]]}}], "notes_on_the_results": {"notes": ["the search could add or remove atoms at the chemical potentials given, as if from a reservoir, and the interface energy includes what that gained; had the two crystals been their only source, with pure elements left over, the same cells would give 1.71 J/m², or less if those elements reacted in turn", "the valence edge is the highest level on the k-mesh, without spin–orbit coupling, so the gap and the hole barrier may be a little over this method's converged values"]}, "run_times": ["structure search with the learned potential PET-MAD (241 atoms): 987 s on 16 vCPUs (Intel Xeon).", "r²SCAN relaxation (241 atoms): 588 s on 16 vCPUs (Intel Xeon).", "r²SCAN single point (241 atoms): 1,905 s on 16 vCPUs (Intel Xeon)."]}